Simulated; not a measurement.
{"formula": "HoMo2SbO9", "space_group": "C2/c", "property": "effective masses", "method": {"name": "r²SCAN without spin–orbit coupling or phonons, as the bare bands' conductivity masses, averaged over each edge's carriers at 300 K", "program": "Our DFT code and BoltzTraP2 26.3.1"}, "notes": ["A carrier's mass is the harmonic mean over directions.", "The distance to the next band is the least at one k-point, among the states within 0.1 eV of the edge.", "A density-of-states mass gives the effective density of states at 300 K, and can lie under the conductivity mass where a band isn't parabolic.", "Real 4f levels, which are left out, can lie within the gap, and then take the place of a band edge.", "Values are capped at 50 mₑ. A heavier mass is only rough, and the interpolation's noise can make it far too light.", "Coordinates of k are in the reciprocal axes of the conventional cell.", "The remaining notes are on the crystal's structure and ground state.", "Ho is calculated as trivalent, with its 4f electrons held in the core, so their moment and levels are left out. Its PAW file is pslibrary's, regenerated with an added f projector that was set by agreement with VASP.", "The gap in r²SCAN is usually too narrow, but the 4f levels that are left out, above all Pr's and Tb's, can really lie inside a wide gap, and make the real one narrower still.", "The ground state's values with spin–orbit coupling are our DFT code's without it, plus the changes that VASP finds in r²SCAN, since our DFT code can't add it with our PAW files that hold 4f electrons in the core."], "caution": "Some of these results are doubtful; see the notes after them.", "structure": {"cell": {"a": 12.874, "b": 14.053, "c": 10.677, "beta": 123.93}, "sites": [["Ho", "4e", 0, 0.1261, 0.25], ["Ho", "4e", 0, 0.6708, 0.25], ["Mo", "8f", 0.1531, 0.1067, 0.0264], ["Mo", "8f", 0.2461, 0.1883, 0.6953], ["Sb", "8f", 0.1352, 0.4816, 0.5341], ["O", "8f", 0.0183, 0.4414, 0.6015], ["O", "8f", 0.081, 0.014, 0.8985], ["O", "8f", 0.0827, 0.2145, 0.9329], ["O", "8f", 0.1167, 0.2627, 0.2714], ["O", "8f", 0.133, 0.0883, 0.1754], ["O", "8f", 0.14, 0.1655, 0.5031], ["O", "8f", 0.1783, 0.2697, 0.7543], ["O", "8f", 0.187, 0.4085, 0.9224], ["O", "8f", 0.2144, 0.4235, 0.2021]], "relaxed_in": "r²SCAN", "starting_structure": "a calculated one from the Materials Project"}, "values": {"electron_mass_mₑ": 2.7, "electron_masses_by_direction_mₑ": {"at 20° from c": 1.9, "along b": 3.3, "at 20° from the normal to the bc plane": 3.5}, "electron_density_of_states_mass_mₑ": 3.3, "effective_density_of_conduction_states_at_300_K_per_cm3": 1.5e+20, "conduction_bottom_at": "near k = (0.42, 0, 0.08)", "distance_to_the_next_conduction_band_eV": 0.03, "hole_mass_mₑ": 13, "hole_masses_by_direction_mₑ": {"at 15° from a": 6.6, "at 15° from the normal to the ab plane": 17, "along b": "over 50"}, "hole_density_of_states_mass_mₑ": 8.8, "effective_density_of_valence_states_at_300_K_per_cm3": 6.5e+20, "valence_top_at": "Γ", "distance_to_the_next_valence_band_eV": 0.0}, "ground_state": {"method": "r²SCAN", "program": "our DFT code", "energy_above_hull_meV_per_atom": 0, "magnetic_order_without_4f_moments": "none"}, "notes_on_the_results": {"notes": ["Holes, whose edge lies at Γ: 6.62 mₑ at 15° from a, 17.4 at 15° from the normal to the ab plane and 51 along b, with a harmonic mean of 13.1. Their density-of-states mass, with all bands and valleys, is 8.80 mₑ. At the edge's own wavevector, the next band lies 0.07 eV lower. Among the states within 0.1 eV of the edge, that vertical distance falls to zero."], "on_the_method": {"known_error": "We have no test on bands as narrow as its holes', whose masses depend strongly on the functional, and whose real carriers often hop as small polarons."}}, "run_times": {"this_property": ["Our DFT code, r²SCAN single point with band energies, 6 runs (52 atoms, 18 k-points): from 16 s (bands at 1 k-point) to 2.7 min (bands at 320 k-points) on 16 vCPUs (AMD EPYC), summing to 9.0 min.", "BoltzTraP2, band interpolation and Boltzmann transport (52 atoms, 14 bands, 356 irreducible k-points): 8 s on 4 vCPUs (AMD EPYC).", "Together these used 2.4 vCPU-hours."]}}